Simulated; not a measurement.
{"formula": "ZrCoNi2", "space_group": "P4/mmm", "property": "relaxed structure and formation energy", "method": {"name": "r²SCAN", "program": "dft", "known_error": "On magnetic metals in our tests, it missed measured formation enthalpies by 0.08 eV per atom and volumes by 2% on average. Its competing phases and elements may have used any of our builds. Put on one zero, their energies agreed within 0.13 meV per atom in nine of ten, but about one magnetic run in fifty ended in another state."}, "notes": ["A learned potential took the relaxation's first steps, and DFT finished it. No distortion of lower symmetry was looked for, except any that an order of spins or orbitals brings, so the crystal may be unstable against one.", "The hull is built from a list of measured and predicted phases of these elements, in the same method. Most of those were relaxed by a learned potential and then loosely by DFT, which in a few left the potential's cell as it was.", "In our tests the cohesive energies of 22 transition metals missed by 0.4 eV per atom on average, and a compound carries its elements' errors in proportion.", "The states at the Fermi level are averaged over about 0.1 eV.", "The formation energy is relative to ω-Zr (lower in r²SCAN than its usual form), ferromagnetic fcc Co (lower in r²SCAN than its usual form) and ferromagnetic fcc Ni.", "Our list of phases has no other structure of this formula, so none was compared.", "r²SCAN puts the magnetic metals Cr, Fe and Co too low in energy beside many of their compounds, so one that has been made can seem unstable, most of all where that element is among its competing phases. In our tests, the formation energies of CoSb, Co₂P, Zr₂Co, HfCo₂, FeGe, FeSi and Cr₃Si lay about 0.1 to 0.2 eV per atom above measured ones, but those of Pt's alloys with Cr or Fe (CrPt₃, FePt, FePt₃ and Fe₃Pt) lay about as far below.", "r²SCAN can give a metal moments that are too large, or that the real one lacks, and can choose the wrong order."], "values": {"formation_energy_eV_per_atom": -0.262, "energy_above_hull_meV_per_atom": 103, "cohesive_energy_eV_per_atom": 5.19, "band_gap_eV": 0.0, "states_at_fermi_level_per_eV_per_atom": 0.58, "unenhanced_sommerfeld_coefficient_mJ_per_K2_per_mol_of_atoms": 1.36, "density_g_per_cm3": 8.68, "volume_Å3_per_atom": 12.8, "magnetic_order": "ferromagnetic", "kind_of_order_is_decided_in_this_method": true, "net_moment_μB_per_formula_unit": 0.77, "dimensions_of_bonding": 3, "is_polar": false, "nearest_neighbours_Å": {"Ni–Ni": 2.6, "Zr–Co": 2.6}, "neighbours": {"Zr": "4 Co at 2.60 Å and 8 Ni at 2.64 Å [cuboctahedron]", "Co": "4 Zr at 2.60 Å and 8 Ni at 2.64 Å [cuboctahedron]", "Ni": "4 Ni at 2.60 Å, 4 Zr at 2.64 Å and 4 Co at 2.64 Å [cuboctahedron]"}, "shortest_distances_of_other_pairs_Å": {"Zr–Zr": 3.68, "Co–Co": 3.68}, "lowest_mixture_of_other_formulas": [{"formula": "ZrNi3", "space_group": "P6_3/mmc", "share_of_atoms": 0.667, "formation_energy_eV_per_atom": -0.441, "structure_is_from": "the Materials Project"}, {"formula": "Zr6Co23", "space_group": "Fm-3m", "share_of_atoms": 0.284, "formation_energy_eV_per_atom": -0.195, "structure_is_from": "the Materials Project"}, {"formula": "ZrCo", "space_group": "Pm-3m", "share_of_atoms": 0.049, "formation_energy_eV_per_atom": -0.318, "structure_is_from": "the Materials Project"}], "energy_above_that_mixture_meV_per_atom": 103}, "structure": {"cell": {"a": 3.677, "c": 3.787}, "sites": [["Zr", "1a", 0, 0, 0], ["Co", "1c", 0.5, 0.5, 0], ["Ni", "2e", 0, 0.5, 0.5]], "relaxed_in": "r²SCAN", "before_relaxation": {"source": "a calculated one from the Alexandria database", "space_group": "P4/mmm", "cell": {"a": 3.711, "c": 3.827}, "sites": [["Zr", "1a", 0, 0, 0], ["Co", "1c", 0.5, 0.5, 0], ["Ni", "2e", 0, 0.5, 0.5]]}}, "run_times": {"relaxation_and_ground_state": ["The learned potential PET-OMat, first guess at the structure, which DFT may not use (4 atoms): 9 s on 4 vCPUs (AMD EPYC).", "r²SCAN single point, 10 runs: from 5 s (4 atoms, 864 k-points, light settings) to 47 s (8 atoms, 968 k-points, spin-polarised) on 4 vCPUs (Intel Xeon), summing to 3.7 min.", "r²SCAN single point, 2 runs (16 atoms, spin-polarised): 18 s (256 k-points, light settings) and 48 s (972 k-points) on 16 vCPUs (Intel Xeon).", "r²SCAN relaxation (4 atoms, 686 k-points, spin-polarised, 4 steps): 16 s on 4 vCPUs (Intel Xeon).", "r²SCAN relaxation, 3 runs (spin-polarised): from 16 s (8 atoms, 384 k-points, 5 steps) to 47 s (4 atoms, 3,888 k-points, 4 steps) on 16 vCPUs, summing to 80 s.", "r²SCAN single point with band energies (4 atoms, 3,888 k-points, bands at 370 k-points, spin-polarised): 9 s on 16 vCPUs (AMD EPYC).", "Together these used 58 vCPU-minutes."]}}